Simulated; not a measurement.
{"formula": "PbF2", "space_group": "Fm-3m", "property": "the electronic and static permittivities, Born charges and optical vibrations at Γ", "method": {"name": "the dielectric response, starting from the crystal as relaxed in B3LYP", "program": "our DFT code", "run_in": "B3LYP", "as_run": ["Our DFT code calculated the response to a field and the vibrations at Γ by perturbation theory in B3LYP, for the relaxed crystal."], "by_quantity": ["birefringence: B3LYP, of the electrons alone, at long wavelengths; in size", "refractive index: B3LYP, of the electrons alone, at long wavelengths"], "in_general": "Perturbation theory gives the electronic permittivity and, except in most magnets, the Born charges. Where it can't take the ground state's functional, another stands in. Harmonic vibrations give the ions' part. Against measurements, r²SCAN's electronic permittivity was typically 5% off (HSE06's 2%), at worst 31% high or 66% low, and the top frequency 3%. Across 120 crystals, r²SCAN's static permittivity was typically 4% off below 20, and 21% above. Our DFT code gives the electrons' response and force constants. A repeat uses VASP. Our own scripts take slopes where runs give only forces or Berry phases, impose symmetry and sum rules, find the modes, and apply Gonze and Lee's formulas."}, "notes": ["Our DFT code calculated the response to a field and the vibrations at Γ by perturbation theory in B3LYP, for the relaxed crystal."], "structure": {"cell": {"a": 6.003}, "sites": [["Pb", "4a", 0, 0, 0], ["F", "8c", 0.25, 0.25, 0.25]], "relaxed_in": "B3LYP", "starting_structure": "a measured one from the Crystallography Open Database"}, "values": {"electronic_permittivity": 2.97, "static_permittivity": 39.0, "refractive_index": 1.724, "birefringence": 0, "lowest_optical_vibration_at_Γ_in_cm⁻¹": 88, "highest_vibration_at_Γ_without_the_longitudinal_shift_in_cm⁻¹": 239, "highest_vibration_at_Γ_with_the_longitudinal_shift_in_cm⁻¹": 319}, "notes_on_the_results": {"notes": ["Electronic permittivity ε∞, with the ions held: 2.97. Well below the gap and above the vibrations, the mean gives a refractive index of 1.724.", "Born charges in e, as means over directions: Pb +3.14, F −1.57.", "Static permittivity, with the ions free and the cell held: 39.0. The ions' part comes from the vibration at 88 cm⁻¹, whose kinetic energy is 85% F and 15% Pb.", "Optical vibrations at Γ, without the longitudinal shift, in cm⁻¹: 88* (×3), 239 (×3). Those marked * are infrared-active. The lowest one's kinetic energy is 85% F and 15% Pb, and the highest one's 100% F. With the field that a long polar wave brings, the highest frequency in any direction is 319 cm⁻¹, and that vibration's kinetic energy is 85% F and 15% Pb."]}, "run_times": {"this_calculation": ["Our DFT code, B3LYP DFPT Γ-point phonons with their ground state (3 atoms, 6×6×6 k-mesh): 54 s on 16 vCPUs (Intel Xeon).", "Our DFT code, B3LYP single point (3 atoms, 4×4×4 k-mesh): 8 s on 16 vCPUs (Intel Xeon).", "Our DFT code, B3LYP DFPT permittivity and Born charges with their ground state (3 atoms, 4×4×4 k-mesh): 5 s on 16 vCPUs (Intel Xeon).", "Together these used 18 vCPU-minutes."]}}